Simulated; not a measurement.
{"material": "Ruddlesden–Popper Ca₄Ti₃O₁₀, stress-free", "wanted": "its permittivity, soft modes and gap, as a capacitor's dielectric", "series": ["Ruddlesden–Popper A₄Ti₃O₁₀, stress-free: A changes", "Ruddlesden–Popper Caₙ₊₁TiₙO₃ₙ₊₁, stress-free: n changes", "Ruddlesden–Popper Ca₄M₃O₁₀, stress-free: M changes"], "method": "Plane-wave PAW DFT in VASP 6.6.1 (a patched build, r10), at 0 K and without spin, in a neutral periodic cell, Ca₈Ti₆O₂₀. It has a cutoff of 600 eV, mostly the GW potentials, a correction for Pulay stress, and 16 k-points, moved a quarter of a step off Γ. The learned potential PET-MAD searched for distortions from 34 shaken starts, and PBEsol relaxed its lowest 2 minima and went on from the lowest. Each functional relaxed the atoms and the lattice itself, and went on downhill wherever a vibration at Γ was unstable, alone or with a strain, whose stiffness was taken from the learned potential. So only distortions with this cell's period were tried. Force constants are by central differences: along all 99 directions in PBEsol, and along the soft and polar ones (19 in r²SCAN+rVV10 and 19 in the LDA) in the others, with PBEsol's between the rest. Optical permittivities and Born charges are by perturbation theory, which VASP doesn't have for meta-GGAs. So each permittivity that is labelled r²SCAN+rVV10 has that functional's structure and forces, but PBEsol's optical part and Born charges on that structure. For fields of 1 MV/cm, the atoms are relaxed at fixed strain under the field's forces on their zero-field Born charges, with the symmetry that the field leaves. Gaps are on a finer mesh through Γ. A hybrid's is for the r²SCAN+rVV10 structure, as PBEsol's gap there plus the hybrid's change from it on a coarse mesh. The dielectric-dependent hybrid is PBE0 with its share of exact exchange set to 1 over PBEsol's mean optical permittivity there.", "definitions": "Permittivities are relative and at fixed strain, for one domain with classical ions at 0 K, and have no part from moving walls, hopping defects or carriers. a, b and c are the conventional axes of the ideal Ruddlesden–Popper structure, as this cell deforms them. Where it shears them, values along a, b and c are along the three perpendicular directions that lie nearest to them. A mean is a third of the trace. A numerical range is for every force constant being 0.1 eV/Å² stiffer or softer, and a permittivity is given as over a value where a direction that carries a dipole is too flat to resolve. The permittivity between two fields is the change in electric displacement over the change in field, each applied to the relaxed cell. An axis's soft mode is the lowest transverse vibration that gives at least a tenth of the ions' permittivity along it, or else the one that gives most. Where several give about a tenth, a slight change in the forces can change which that is. A negative frequency is an imaginary one. A polar distortion is one that allows a polarisation which the ions on their ideal sites wouldn't, and may be only a dopant's off-centring. Shifts are from the nearest ideal sites, less the anions' mean shift. Their polarisation has no part from the electrons, and includes that of the atoms that move around a dopant or vacancy, which isn't ferroelectricity. Space groups hold within 0.012 Å, and coordinations are Hoppe's effective ones. A cell's framework is the bonds of the cations on Ti's sites, up to 1.3 times each one's mean length. The cell counts as its phase while it keeps most of the ideal framework's bonds, gains few others, and keeps roughly its shape, so it may be tilted, distorted, or rebuilt around a dopant.", "known_errors": ["Against measurements, where the first method is judged by marks that were set beforehand. In these checks alone, a cell with any polar distortion counts as having a 1/ε of 0, since none of the measured crystals is ferroelectric.", "1/ε of titanates and KTaO₃ at room temperature, in r²SCAN+rVV10, PBEsol and the LDA: 5 values are off by a mean 46%, 61% and 32%, or with signs −43%, −61% and −12% (mark 20%). That misses. Scored again afterwards, with each polar cell's own permittivity: 5 values are off by a mean 36%, 42% and 32%, or with signs −33%, −41% and −12%.", "1/ε of rutile, titanates and BaZrO₃ under 50 K, in r²SCAN+rVV10, PBEsol and the LDA: 6 values are off by a mean 32%, 49% and 31%, or with signs −27%, −49% and −2.7% (mark 20%). That misses.", "1/ε between undoped oxides or their axes, in r²SCAN+rVV10, PBEsol and the LDA: 20 changes are off by 23%, 24% and 26% of their mean size (mark 50%); the sign is right in 20, 20 and 20 of 20 (mark 80%). That passes. Scored again afterwards, with each polar cell's own permittivity: 20 changes are off by 24%, 26% and 26% of their mean size; the sign is right in 20, 19 and 20 of 20.", "Whether a crystal, alloy or strained film is ferroelectric when cold, in r²SCAN+rVV10, PBEsol and the LDA: it's right in 17, 15 and 17 of 19 (mark 80%). That passes.", "SrTiO₃'s permittivity between ±1 MV/cm at room temperature, from a fit that is probably extrapolated, and which of two directions in rutile a field lowers more, in r²SCAN+rVV10, PBEsol and the LDA: 1 value is off by 39%, 54% and 17%, or with signs 39%, 54% and 17% (mark 30%); the sign is right in 1, 1 and 1 of 1 (mark 100%). That misses.", "Undoped oxides' soft modes at room temperature, in r²SCAN+rVV10, PBEsol and the LDA: 11 values are off by a mean 17%, 27% and 15%, or with signs −14%, −27% and −9% (mark 15%). That misses.", "Undoped oxides' lattice constants at room temperature, in r²SCAN+rVV10, PBEsol and the LDA: 12 values are off by a mean 0.2%, 0.3% and 1.2%, or with signs −0.2%, −0.3% and −1.2% (mark 0.5%). That passes.", "Undoped oxides' optical permittivity, which for the first method is PBEsol's on its structure, in r²SCAN+rVV10, PBEsol and the LDA: 7 values are off by a mean 15%, 16% and 15%, or with signs 15%, 16% and 15% (mark 10%). That misses.", "Undoped oxides' gaps, mostly optical ones, in HSE06, the dielectric-dependent hybrid, r²SCAN+rVV10, PBEsol and the LDA: 18 values are off by a mean 8%, 6%, 29%, 42% and 40%, or with signs −2.6%, 3.0%, −29%, −42% and −40% (mark 10%); 11 changes are off by 38%, 20%, 38%, 48% and 43% of their mean size (mark 50%); the sign is right in 10, 11, 10, 9 and 10 of 11 (mark 80%). That passes.", "A ferroelectric cell's permittivity is that of one frozen domain. So a dopant or strain that makes it more polar can lower it here, and yet raise it at room temperature, by bringing the Curie point nearer. No such permittivity has a check against measurements.", "A finer k-mesh moved a soft mode's force constant by up to 0.1 eV/Å² in rutile, anatase and SrTiO₃, which is about 3% of a permittivity of 100, and 30% of one of 1,000. Equivalent axes can differ by as much. Four cases were repeated whole on finer meshes, which moved their gaps by under 1%.", "In the first 63 repeats in Quantum ESPRESSO, with other potentials, PBEsol's 1/ε differed by a median 3%. Soft crystals differed more: KTaO₃'s permittivity was about 330 here and 2,500 there, and BaO's 109 and 75.", "The learned potential slightly favours polar forms. Of the first 135 cells that were searched again from another seed, two ended lower, by 1 and 4 meV per formula unit. "], "mean_static_permittivity": {"r²SCAN+rVV10": 122, "PBEsol": 160, "LDA": 81.4}, "principal_static_permittivities": {"r²SCAN+rVV10": [33.7, 157, 176], "PBEsol": [34.6, 183, 263], "LDA": [99.6, 113]}, "optical_permittivity_along_a_b_c": {"PBEsol": [5.68, 5.68, 5.49], "LDA": [5.72, 5.72, 5.52]}, "along b (the most polarisable axis in PBEsol)": {"static_permittivity's_numerical_range": {"r²SCAN+rVV10": [154, 182], "PBEsol": [196, 260], "LDA": [102, 112]}, "permittivity_between_fields_of_±1_MV_per_cm": {"r²SCAN+rVV10": 123, "PBEsol": 132, "LDA": 95.5}, "polarisation_gained_in_each_field_uC_per_cm2": {"r²SCAN+rVV10": [10.8, 10.8], "PBEsol": [11.63, 11.63], "LDA": [8.37, 8.37]}, "energy_stored_in_each_field_J_per_cm3": {"r²SCAN+rVV10": [4.78, 4.78], "PBEsol": [4.94, 4.94], "LDA": [3.96, 3.96]}}, "soft_mode_along_a_b_c_per_cm": {"r²SCAN+rVV10": [82, 82, 229], "PBEsol": [61, 61, 199], "LDA": [122, 122, 235]}, "its_share_of_the_ions'_permittivity": {"r²SCAN+rVV10": [0.27, 0.27, 0.23], "PBEsol": [0.41, 0.41, 0.12], "LDA": [0.25, 0.25, 0.24]}, "the_cell's_lowest_and_highest_optical_vibration_per_cm": {"PBEsol": [61, 792]}, "gap_eV": {"r²SCAN+rVV10": 2.85, "PBEsol": 2.5, "LDA": 2.48, "HSE06": 4.03, "dielectric-dependent hybrid": 4.08}, "dielectric-dependent_hybrid's_share_of_exact_exchange": 0.177, "space_group": {"r²SCAN+rVV10": "P2_1/c", "PBEsol": "P2_1/c", "LDA": "P2_1/c"}, "a_b_c_A": {"r²SCAN+rVV10": [3.82, 3.82, 26.999], "PBEsol": [3.82, 3.82, 26.903], "LDA": [3.782, 3.782, 26.639]}, "angles_deg": {"r²SCAN+rVV10": [89.6, 89.6, 89.5], "PBEsol": [89.5, 89.5, 89.3], "LDA": [89.5, 89.5, 89.2]}, "volume_per_formula_unit_A3": {"r²SCAN+rVV10": 196.93, "PBEsol": 196.29, "LDA": 190.45}, "mean_polar_shift_of_Ti_along_a_b_c_A": {"r²SCAN+rVV10": [0.0, 0.0, 0.0], "PBEsol": [0.0, 0.0, 0.0], "LDA": [0.0, 0.0, 0.0]}, "mean_angle_at_the_anions_that_join_octahedra_deg": {"r²SCAN+rVV10": 155.8, "PBEsol": 155.1, "LDA": 154.4}, "what_explains_them_in_r²SCAN+rVV10": {"by_element": {"Ca": {"mean_bond_A": 2.434, "shortest_bond_A": 2.272, "coordination": 6.9, "largest_shift_A": 0.23, "mean_PBEsol_born_charge_along_a_b_c_e": [2.39, 2.39, 2.59]}, "Ti": {"mean_bond_A": 1.951, "shortest_bond_A": 1.924, "coordination": 6.0, "largest_shift_A": 0.1, "mean_PBEsol_born_charge_along_a_b_c_e": [6.82, 6.82, 6.09]}, "O": {"largest_shift_A": 0.43, "mean_PBEsol_born_charge_along_a_b_c_e": [-3.0, -3.0, -2.86]}}, "framework's_bonds": {"ideal": 36, "lost": 0, "new": 0}, "valence_edge": {"over_the_mean_potential_at_the_oxygen_cores_eV": 121.82, "elements'_shares": {"O": 0.96}}, "conduction_edge": {"over_the_mean_potential_at_the_oxygen_cores_eV": 124.66, "elements'_shares": {"Ti": 0.94}}}, "run_times": ["a search with the learned potential PET-MAD, 3 runs (16 to 34 atoms): 34 to 127 s each on 16 vCPUs (AMD EPYC, Intel Xeon).", "PBEsol relaxation in VASP, 3 runs (34 atoms): 303 to 400 s each on 32 vCPUs (AMD EPYC).", "PBEsol forces on displaced atoms in VASP, 5 runs (34 atoms): 888 to 1,922 s each on 32 vCPUs (AMD EPYC, Intel Xeon).", "r²SCAN+rVV10 relaxation in VASP (34 atoms): 1,110 s on 32 vCPUs (AMD EPYC).", "PBEsol permittivity and Born charges by perturbation theory in VASP, 2 runs (34 atoms): 2,426 to 2,569 s each on 32 vCPUs (Intel Xeon).", "r²SCAN+rVV10 forces on displaced atoms in VASP, 6 runs (34 atoms): 635 to 1,089 s each on 32 vCPUs (AMD EPYC, Intel Xeon).", "r²SCAN+rVV10 relaxation under constant forces in VASP, 2 runs (34 atoms): 1,410 to 1,679 s each on 32 vCPUs (AMD EPYC, Intel Xeon).", "r²SCAN+rVV10 levels on a fine mesh in VASP (34 atoms): 343 s on 32 vCPUs (AMD EPYC).", "PBEsol relaxation under constant forces in VASP (34 atoms): 660 s on 32 vCPUs (AMD EPYC).", "PBEsol levels on a fine mesh in VASP, 2 runs (34 atoms): 150 to 167 s each on 32 vCPUs (AMD EPYC, Intel Xeon).", "LDA relaxation in VASP (34 atoms): 420 s on 32 vCPUs (Intel Xeon).", "LDA forces on displaced atoms in VASP, 3 runs (34 atoms): 297 to 4,747 s each on 32 vCPUs (AMD EPYC, Intel Xeon).", "LDA permittivity and Born charges by perturbation theory in VASP (34 atoms): 1,495 s on 32 vCPUs (AMD EPYC).", "LDA relaxation under constant forces in VASP (34 atoms): 872 s on 32 vCPUs (AMD EPYC).", "LDA levels on a fine mesh in VASP (34 atoms): 193 s on 32 vCPUs (AMD EPYC).", "HSE06 single point in VASP, 3 runs (16 to 34 atoms): 238 to 1,536 s each on 32 vCPUs (AMD EPYC, Intel Xeon).", "dielectric-dependent hybrid single point in VASP (34 atoms): 1,011 s on 32 vCPUs (AMD EPYC).", "PBEsol relaxation in VASP, 4 runs (16 to 20 atoms): 96 to 160 s each on 16 vCPUs (AMD EPYC, Intel Xeon).", "PBEsol forces on displaced atoms in VASP, 3 runs (16 to 20 atoms): 248 to 636 s each on 16 vCPUs (AMD EPYC).", "r²SCAN+rVV10 relaxation in VASP, 2 runs (16 to 20 atoms): 630 to 951 s each on 16 vCPUs (AMD EPYC).", "PBEsol permittivity and Born charges by perturbation theory in VASP, 2 runs (16 to 20 atoms): 528 to 872 s each on 16 vCPUs (AMD EPYC).", "r²SCAN+rVV10 forces on displaced atoms in VASP, 4 runs (16 to 20 atoms): 498 to 1,066 s each on 16 vCPUs (AMD EPYC, Intel Xeon).", "LDA relaxation in VASP, 2 runs (16 to 20 atoms): 141 to 184 s each on 16 vCPUs (AMD EPYC).", "LDA forces on displaced atoms in VASP, 3 runs (16 to 20 atoms): 131 to 623 s each on 16 vCPUs (AMD EPYC).", "PBEsol levels on a fine mesh in VASP, 2 runs (16 to 20 atoms): 107 to 185 s each on 16 vCPUs (AMD EPYC, Intel Xeon)."]}